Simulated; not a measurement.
{"formula": "CuCd2(AsO4)2", "space_group": "P-1", "property": "refractive index and optical absorption", "method": {"name": "r²SCAN by independent particles, moved to HSE06's gap, without excitons, local fields, phonons or spin–orbit coupling", "program": "dft", "known_error": "We have no test on magnets, and in our tests on 54 other crystals with direct gaps over 1.2 eV, it missed the refractive index measured below the gap by 3% on average."}, "notes": ["In a magnet one shift for all transitions is crude, and those within an ion's own shell, which colour many such crystals, are missing. Local fields, which are strong in a molecule or a molecular ion, would lower the index most along its bonds, and can halve the birefringence.", "The onsets share the error of HSE06's gap. In our tests on nine magnetic oxides of copper, HSE06's gap was always wider than the measured one, by 1.4 eV on average.", "The remaining notes are on the crystal's structure and ground state.", "r²SCAN can choose the wrong magnetic order, or give one to a crystal that really has none."], "caution": "Some of these results are doubtful; see the notes after them.", "values": {"refractive_index_at_long_wavelengths": 1.8, "electronic_permittivity": 3.24, "refractive_index_at_589_nm": 1.83, "refractive_index_at_589_nm_by_polarisation": {"at 27° from c": 1.76, "at 32° from b": 1.85, "at 59° from a": 1.88}, "birefringence_at_long_wavelengths": 0.104, "birefringence_at_589_nm": 0.118, "abbe_number": 36, "onset_of_direct_absorption_at_1_per_μm_eV": 3.81, "onset_above_band_gap_eV": 0.18, "onset_of_direct_absorption_at_10_per_μm_eV": 4.88, "direct_absorption_at_589_nm_per_μm": 0, "efficiency_of_an_ideal_solar_cell_0.5_μm_thick_by_direct_absorption_percent": 0.2}, "structure": {"cell": {"a": 4.937, "b": 5.744, "c": 6.994, "alpha": 72.07, "beta": 85.63, "gamma": 70.07}, "sites": [["Cu", "1a", 0, 0, 0], ["Cd", "2i", 0.2832, 0.2694, 0.3125], ["As", "2i", 0.3779, 0.3197, 0.7856], ["O", "2i", 0.197, 0.6309, 0.6659], ["O", "2i", 0.2293, 0.2079, 0.0087], ["O", "2i", 0.2876, 0.6841, 0.1625], ["O", "2i", 0.3816, 0.1262, 0.6454]], "relaxed_in": "r²SCAN", "starting_structure": "a calculated one from the Open Quantum Materials Database"}, "ground_state": {"method": "r²SCAN", "program": "dft", "energy_above_hull_meV_per_atom": 0, "magnetic_order": "antiferromagnetic"}, "notes_on_the_results": {"notes": ["Every transition is moved up by 1.90 eV, which makes the least direct gap 3.80 eV, as in HSE06. The band gap in HSE06 is 3.63 eV, and without phonons nothing is absorbed between the two.", "The transition across r²SCAN's least direct gap is forbidden or nearly so: its Kane energy 2|p|²/m is under 0.01 eV. No transition at that point up to 3.0 eV higher has a mean Kane energy of 1 eV.", "Some polarisation reaches 1 per μm at 3.80 eV, but from 4.02 to 4.40 eV none does, and only at 4.65 eV do they all. The first polarisation lies at 28° from b and the last at 25° from c, 88° apart. In between, the strongest absorption falls back to 0.00 per μm, at 4.11 eV.", "A weaker band lies below the main absorption, and the onset at 1 per μm may be either's.", "The remaining notes are on the crystal's structure and ground state.", "Without a U, the gap in r²SCAN of a compound with moments on an open d shell can be several times too narrow."]}, "run_times": {"this_property": ["HSE06 single point with band energies (26 atoms, 24 k-points, bands at 5 k-points, spin-polarised): 85 s on 16 vCPUs (Intel Xeon).", "r²SCAN single point with independent-particle optics (26 atoms, 120 k-points, 214 bands, k·p interpolation between the k-points, spin-polarised): 1.7 min on 16 vCPUs (Intel Xeon).", "r²SCAN single point with independent-particle optics (26 atoms, 120 k-points, 1 k-point for the optics, 37 empty bands, spin-polarised): 64 s on 16 vCPUs (Intel Xeon).", "Together these used 67 vCPU-minutes."]}}